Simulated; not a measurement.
{"step": "OH* → H* + O*", "face": "tetragonal MoSi₂(110)", "about": "Part of a network of reactions for the thermal atomic layer deposition of MoSi2 on itself. The slab was cut from the crystal at rev-vdW-DF2's lattice (a = 3.215, c = 7.867 Å), and is 6.8 Å thick, with its lowest 50% of atoms held and Mo and Si outermost. In rev-vdW-DF2 its surface energy is 8% above that of the lowest face that was tried, (112), at chemical potentials midway between those of the film's equilibria with its two neighbouring solids. In rev-vdW-DF2's tests of this slab with Cl, CO and an adatom, a finer k-mesh than the energies' moved an energy of adsorption by up to 0.005 eV (0.2%), a wider cell (where the site was the same) by 0.007 eV (0.3%), and more held layers by 0.04 eV (2.1%), where the percentages are of those energies' mean size. The film is taken to be this form of the crystal, though it may grow in another, or be amorphous.", "method": "Plane-wave PAW DFT in our DFT code. rev-vdW-DF2 made the structures and vibrations, from starts that learned potentials proposed, and r²SCAN+rVV10, optB88-vdW and RPBE are single points on those structures. optB88-vdW is close kin to rev-vdW-DF2, so their agreement shows little, and RPBE has no dispersion, so it binds large fragments too weakly. A star marks what is adsorbed. Each fragment is alone in its cell on a clean face, where a film that grows is crowded and rough. Energies are electronic, with no zero-point energy unless they say so. The slab is Mo28Si56, with its lowest 42 atoms held, in a cell of 1.25 nm² by 22.5 Å, with a dipole correction. Its k-mesh is 2×2 shifted for structures and 3×3 for energies, which are extrapolated from a Gaussian smearing of 0.2 eV. Each energy had a search for lower electronic states. rev-vdW-DF2's also tested for a magnet, and the other methods have spin only where it found one. Wavenumbers are with the slab held still, so by the reduced mass the stretch of a bond to one of its atoms is too low, by up to about half where that atom is much the lighter. Reactants and products are each at their lowest found, and apart, from runs that aren't among those timed here. Atoms count as bonded within 1.22 times the sum of their covalent radii plus 0.1 Å, and hollows of different stacking aren't told apart.", "search": "The learned potential PET-MAD began 18 scans and 40 guesses with the bonds half made, and refined the lowest, which it also tried at 24 other places. Another learned potential climbed from 32 copies of the lowest tops. DFT tried 2 of the lowest paths, and a lower one may exist. Moves between sites and conformers are taken to be faster than the step. One calculator jumped between all these structures, which is the likely cause of any warning on its trajectory's energy.", "known_errors": ["Against 15 barriers of small molecules on Ru, Rh, Ir and NiAl, derived from measurements (three are those of functionals that match molecular beams, one of them RPBE), the mean absolute error was 0.41 eV (46% of the mean size) in rev-vdW-DF2, 0.50 (55%) in r²SCAN+rVV10, 0.35 (39%) in optB88-vdW and 0.16 (18%) in RPBE. On average rev-vdW-DF2 put the 7 from the gas 0.56 eV (77%) too low, the 5 splittings on the surface 0.29 eV (31%) too low and the 3 recombinations 0.28 eV (22%) too high. In rev-vdW-DF2, 29 differences between them of over 0.2 eV (0.87 on average) were 58% off, and 86% had the right sign. So rev-vdW-DF2 missed our pass mark (0.2 eV and 25%, with differences under 50% off and 85% right in sign). RPBE met it. Trends between faces are barely tested. No measured case had a halogen, a precursor or a large ligand, or was on Mo or a silicide.", "A random 162 steps were searched again on PET-MAD alone, about three times as hard and from another seed. In rev-vdW-DF2 its top was over 0.1 eV lower (about 14% of a typical barrier) in 24, and that much higher in 11. Only 10 of the lower ones were converged saddles that lead to the products, and those were at most 0.5 eV lower.", "As a test of the program alone, VASP made r²SCAN+rVV10 single points on the same structures for 1099 steps of smaller fragments without spin. Its barriers differed from our DFT code's by a mean 0.004 eV (0.6% of their mean size), and by at most 0.03."], "outcome": "The top is a saddle that was converged on DFT's forces, with a negative curvature along its mode. DFT relaxations from its two sides gave the structures before and after it. Those could stop at 0.05 eV/Å, so either may be a shelf and no true minimum.", "top_above_the_reactants_eV": {"rev-vdW-DF2": 0.74, "r²SCAN+rVV10": 0.79, "optB88-vdW": 0.77, "RPBE": 0.79, "range": "0.05 eV, 6% of their mean size (0.05 eV without RPBE)"}, "reaction_energy_eV": {"rev-vdW-DF2": -0.38, "r²SCAN+rVV10": -0.36, "optB88-vdW": -0.42, "RPBE": -0.28, "range": "0.14 eV, 39% of their mean size (0.06 eV without RPBE)", "signs": "agree"}, "rates": {"about": "By transition-state theory, at kT/h over the highest in free energy of the top and the two sides, with no tunnelling, diffusion or count of equivalent paths. Where two fragments meet, a constant is per site, and is to be multiplied by both coverages. The adsorbate's atoms vibrate harmonically on a rigid slab, with imaginary modes and those under 50 cm⁻¹ raised to that, which understates the entropy of what is loosely bound.", "°C": [200, 300, 400], "forward": {"rev-vdW-DF2_zero_point_change_to_the_top_eV": -0.18, "rev-vdW-DF2_prefactor_over_the_top_at_300_°C_per_s": "6.8e+12", "log10_rate_constant_per_s": {"rev-vdW-DF2": [6.8, 7.9, 8.7], "r²SCAN+rVV10": [6.3, 7.5, 8.3], "optB88-vdW": [6.4, 7.6, 8.4], "RPBE": [6.3, 7.4, 8.3], "range": [0.5, 0.5, 0.4], "range_without_RPBE": [0.5, 0.4, 0.4]}}, "backward": {"rev-vdW-DF2_zero_point_change_to_the_top_eV": -0.02, "rev-vdW-DF2_prefactor_over_the_top_at_300_°C_per_s": "3.3e+12", "log10_rate_constant_per_s": {"rev-vdW-DF2": [0.7, 2.8, 4.2], "r²SCAN+rVV10": [0.5, 2.6, 4.1], "optB88-vdW": [0.0, 2.2, 3.7], "RPBE": [1.3, 3.2, 4.6], "range": [1.3, 1.0, 0.9], "range_without_RPBE": [0.7, 0.6, 0.5]}}}, "in_rev-vdW-DF2": {"apart": {"OH*": "O to 1 Mo and 1 Si", "H*": "H to 1 Mo", "O*": "O to 1 Mo and 2 Si"}, "along_the_path": {"before": {"eV_against_the_top_on_the_structures_mesh": -0.75, "parting_O1–H2_Å": 0.98, "bonded": "O to 1 Mo and 1 Si"}, "top": {"eV_against_the_top_on_the_structures_mesh": 0.0, "parting_O1–H2_Å": 1.36, "bonded": "O to 1 Mo and 1 Si; H to 1 Si"}, "after": {"eV_against_the_top_on_the_structures_mesh": -0.89, "parting_O1–H2_Å": 2.45, "bonded": "O to 1 Mo and 1 Si; H to 1 Mo and 1 Si"}}, "at_the_top": {"bonds_to_the_slab_Å": {"O1–Si(s)": [1.73], "O1–Mo(s)": [2.19], "H2–Si(s)": [1.87]}, "bader_charge_e": -1.26, "bader_charges_e": {"O1": -1.3, "H2": 0.04}, "work_function_eV": {"clean": 4.45, "with_it": 4.61}, "d_band_centre_of_the_bonded_atoms_when_clean_eV": -0.11, "largest_move_of_a_slab_atom_Å": 0.21, "wavenumbers_cm-1": "1402i 280 305 576 714 1130", "structure_Å": "O1 0.00 0.00 1.38; H2 1.03 0.88 1.28; Si(s) -0.61 0.93 0.06; Mo(s) 0.36 -1.64 -0.04; Si(s) 2.23 0.39 -0.08"}}, "run_times": ["a search for a fragment's poses with the learned potential PET-MAD (86 atoms): 141 s on 16 vCPUs (Intel Xeon).", "a search for a step's saddles with the learned potential PET-MAD (86 atoms): 687 s on 16 vCPUs (AMD EPYC).", "rev-vdW-DF2 search for a saddle and its ends in our DFT code, with the learned potential PET-MAD choosing the steps (86 atoms): 1,197 s on 16 vCPUs (Intel Xeon).", "rev-vdW-DF2 relaxation of a slab in our DFT code (84 atoms): 23 s on 16 vCPUs (AMD EPYC).", "rev-vdW-DF2 single point on a slab in our DFT code, with a search for lower electronic states, 3 runs (84 to 86 atoms): 35 to 324 s each on 16 vCPUs (AMD EPYC, Intel Xeon).", "r²SCAN+rVV10 single point on a slab in our DFT code, with a search for lower electronic states, 2 runs (84 to 86 atoms): 100 to 251 s each on 16 vCPUs (AMD EPYC, Intel Xeon).", "optB88-vdW single point on a slab in our DFT code, with a search for lower electronic states, 2 runs (84 to 86 atoms): 63 to 105 s each on 16 vCPUs (Intel Xeon).", "RPBE single point on a slab in our DFT code, with a search for lower electronic states, 2 runs (84 to 86 atoms): 50 to 101 s each on 16 vCPUs (Intel Xeon).", "searches for saddles and their ends with a learned potential, and not DFT (86 atoms): 10 s on one shared H100.", "rev-vdW-DF2 force constants of an adsorbate by finite differences in our DFT code (86 atoms): 286 s on 16 vCPUs (Intel Xeon)."]}